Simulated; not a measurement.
{"formula": "CsIO3", "space_group": "R3m", "property": "relaxed structure and ground state", "method": {"name": "PBE", "program": "VASP 6.6.1", "in_general": "The crystal is relaxed with density functional theory in VASP, a plane-wave PAW code, using PBE, a GGA functional, with spin. DFT starts from a learned potential's guess (PET-MAD or PET-OMat) where that lies near the starting structure, and from the starting structure too where the guess goes far. A few collinear magnetic orders are tried wherever a moment survives, and the relaxation keeps the starting symmetry unless such an order lowers it. All this is at 0 K, for perfectly ordered crystals, without zero-point energy, spin–orbit coupling, a Hubbard U or long-range dispersion forces. VASP gives the energies, forces and stresses, and our own optimiser moves the atoms and the cell, with the stress corrected for the finite cutoff."}, "values": {"volume_Å3_per_atom": 22.2, "density_g_per_cm3": 4.61, "formation_energy_eV_per_atom": -0.952, "band_gap_eV": 3.22, "least_direct_gap_eV": 3.22, "magnetic_order": "none"}, "structure": {"cell": {"a": 6.738, "c": 8.469}, "sites": [["Cs", "3a", 0, 0, 0], ["I", "3a", 0, 0, 0.4829], ["O", "9b", 0.1399, 0.8601, 0.3852]], "relaxed_in": "PBE", "starting_structure": "a calculated one from the Open Quantum Materials Database", "before_relaxation": {"space_group": "R3m", "cell": {"a": 6.53, "c": 8.004}, "sites": [["Cs", "3a", 0, 0, 0], ["I", "3a", 0, 0, 0.4803], ["O", "9b", 0.1435, 0.8565, 0.373]]}}, "notes_on_the_results": {"notes": ["Relaxed CsIO₃: space group R3m, 5 atoms in the primitive cell, 22.20 Å³ per atom, 4.61 g/cm³", "Neighbours: Cs has 12 O (3 at 3.28, 6 at 3.41 and 3 at 3.65 Å) [CsO₁₂ cuboctahedron]. I has 3 O at 1.83 Å [IO₃ trigonal pyramid]. O has 1 I at 1.83 Å and 4 Cs (1 at 3.28, 2 at 3.41 and 1 at 3.65 Å).", "Formation energy: −0.952 eV per atom, from bcc Cs (space group Im-3m), solid I₂ (space group Cmce) and O₂ molecules.", "Magnetism: no moments survive from a start with parallel spins.", "Band gap (PBE): 3.22 eV, direct, at the zone-boundary point k = (0, 0, 1.5). Here k is in the reciprocal axes of the conventional cell."]}, "run_times": {"this_calculation": ["VASP, PBE single point, 2 runs (5 atoms): 15 s (54 k-points, spin-polarised, light settings) and 15 s (196 k-points) on 16 vCPUs.", "The learned potential PET-OMat, finite-difference Hessian to precondition DFT's relaxation (5 atoms): 8 s on 4 vCPUs (Intel Xeon).", "VASP, PBE relaxation (5 atoms, 54 k-points, 5 steps): 43 s on 16 vCPUs (Intel Xeon).", "VASP, PBE single point with band energies (5 atoms, 108 k-points, bands at 86 k-points): 27 s on 16 vCPUs (AMD EPYC).", "Together these used 27 vCPU-minutes."]}}